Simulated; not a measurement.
{"formula": "BaLa2MnS5", "space_group": "I4/mcm", "property": "refractive index and optical absorption", "method": {"name": "r²SCAN by independent particles, moved to HSE06's gap, without excitons, local fields, phonons or spin–orbit coupling", "program": "dft", "known_error": "We have no test on magnets, and in our tests on 54 other crystals with direct gaps over 1.2 eV, it missed the refractive index measured below the gap by 3% on average."}, "notes": ["In a magnet one shift for all transitions is crude, and those within an ion's own shell, which colour many such crystals, are missing. r²SCAN misplaces the f levels of La, so the transitions from or to them are unreliable.", "The onsets share the error of HSE06's gap. In our tests on eight chalcogenides of divalent manganese, HSE06 missed the measured gap by 0.3 eV on average, and was about 1 eV too narrow in the one oxide.", "Coordinates of k are in the reciprocal axes of the conventional cell.", "The remaining notes are on the crystal's structure and ground state.", "r²SCAN can choose the wrong magnetic order, or give one to a crystal that really has none."], "caution": "The crystal's structure or ground state is in some doubt; see the notes after the results.", "values": {"refractive_index_at_long_wavelengths": 2.53, "electronic_permittivity": 6.4, "refractive_index_at_589_nm": 2.74, "refractive_index_at_589_nm_by_polarisation": {"across c": 2.73, "along c": 2.77}, "birefringence_at_long_wavelengths": 0.019, "birefringence_at_589_nm": 0.04, "abbe_number": null, "onset_of_direct_absorption_at_1_per_μm_eV": 2.47, "onset_above_band_gap_eV": 0.21, "onset_of_direct_absorption_at_10_per_μm_eV": 3.14, "direct_absorption_at_589_nm_per_μm": 0, "efficiency_of_an_ideal_solar_cell_0.5_μm_thick_by_direct_absorption_percent": 12.2}, "structure": {"cell": {"a": 8.023, "c": 13.817}, "sites": [["Ba", "4a", 0, 0, 0.25], ["La", "8h", 0.1627, 0.6627, 0], ["Mn", "4b", 0, 0.5, 0.25], ["S", "4c", 0, 0, 0], ["S", "16l", 0.1514, 0.6514, 0.3646]], "relaxed_in": "r²SCAN", "starting_structure": "a measured one from the Crystallography Open Database"}, "ground_state": {"method": "r²SCAN", "program": "dft", "energy_above_hull_meV_per_atom": 0, "magnetic_order": "antiferromagnetic"}, "notes_on_the_results": {"notes": ["Every transition is moved up by 0.47 eV, which makes the least direct gap 2.33 eV, as in HSE06. The band gap in HSE06 is 2.26 eV, and without phonons nothing is absorbed between the two.", "The transition across r²SCAN's least direct gap, at the zone-boundary point k = (0, 0, 1), is forbidden or nearly so: its Kane energy 2|p|²/m is under 0.01 eV. The first transition at that point whose mean Kane energy is 1 eV or more lies 1.49 eV higher.", "Some polarisation reaches 1 per μm at 2.44 eV, and at 2.56 eV all of them do, a spread of 0.11 eV. By axis, it is first reached at 2.44 eV across c and 2.56 eV along c.", "Up to 9 eV, the mean ε₂, smoothed, has a peak of 8.4 at 6.1 eV.", "The mean index rises by 0.2538 from 656 to 486 nm, for an Abbe number of 6.9, which doesn't count, since the crystal absorbs at or near those wavelengths.", "Sunlight (AM1.5G) offers 9.6 mA/cm² above the band gap of 2.26 eV, of which a film 500 nm thick on a mirror, with no reflection at its front, absorbs 6.8. With only the radiative loss of a perfect absorber with that gap, a film's efficiency would be 12.2%.", "The remaining notes are on the crystal's structure and ground state.", "Without a U, the gap in r²SCAN of a compound with moments on an open d shell can be several times too narrow."]}, "run_times": {"this_property": ["HSE06 single point with band energies (18 atoms, 16 k-points, bands at 3 k-points, spin-polarised): 2.9 min on 16 vCPUs (AMD EPYC).", "r²SCAN single point with independent-particle optics, 2 runs (18 atoms, 5×5×5 k-mesh, spin-polarised): 54 s (1 k-point for the optics, 100 empty bands) and 5.7 min (150 empty bands) on 16 vCPUs (AMD EPYC).", "Together these used 2.5 vCPU-hours."]}}